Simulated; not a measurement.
{"formula": "CeSeSI2", "space_group": "C2/m", "property": "Bader charges", "method": {"name": "r²SCAN+rVV10, with Bader's analysis of the density", "program": "our DFT code", "known_error": "In our tests on over 100 crystals, our DFT code's and VASP's mean charges of an element differed by 0.01 e in the median, and by about 0.3 e at most, in perchlorates, where our DFT code's match a calculation with all the electrons."}, "notes": ["A Bader charge is not an oxidation state: in a salt it's usually smaller, and in an alloy it also counts how the atoms share the space.", "Our own script averages the atoms' charges, and gives any maximum of the density on a bond between two like atoms of a non-metal or metalloid to those atoms.", "The values leave out spin–orbit coupling.", "The remaining notes are on the crystal's structure and ground state.", "r²SCAN leaves the 4f electron of trivalent Ce at the Fermi level, which can make an insulator a metal. A partly filled 4f shell has several states in r²SCAN, and a calculation can end in one that is up to 0.1 eV per atom above the lowest."], "caution": "The crystal's structure or ground state is in some doubt; see the notes after the results.", "structure": {"cell": {"a": 7.658, "b": 13.286, "c": 7.472, "beta": 111.16}, "sites": [["Ce", "4g", 0, 0.1437, 0], ["Se", "4i", 0.3091, 0, 0.1497], ["S", "4i", 0.1034, 0, 0.2906], ["I", "8j", 0.2443, 0.1894, 0.7452]], "relaxed_in": "r²SCAN+rVV10", "starting_structure": "a calculated one, made by putting other elements into a structure from the Materials Project or the Crystallography Open Database and relaxing it with the learned potential PET-OMat"}, "values": {"mean_charges_e": {"Ce": 1.83, "Se": -0.24, "S": -0.56, "I": -0.51}, "mean_basin_volumes_Å3": {"Ce": 19.3, "Se": 33.2, "S": 28.6, "I": 46.3}}, "ground_state": {"method": "r²SCAN+rVV10", "program": "our DFT code", "energy_above_hull_meV_per_atom": 50, "magnetic_order": "none"}, "notes_on_the_results": {"notes": ["The remaining notes are on the crystal's structure and ground state.", "At its size, the gap in r²SCAN+rVV10 is typically 20 to 40% too narrow, by our tests, and can be under half the real one.", "Its Ce comes out tetravalent, with no moment, which is doubtful in a compound without N, O, F or Cl: in our tests Ce was trivalent in all 30 such compounds that had a gap and a measured structure, though most of their formulas ask for that. So the real crystal, if it exists, may have moments on Ce, and then a narrower gap or none, whatever the method's usual error."]}, "run_times": {"this_property": ["Our DFT code, r²SCAN+rVV10 single point with Bader charges (10 atoms, 5×5×5 k-mesh): 90 s on 16 vCPUs (Intel Xeon)."]}}